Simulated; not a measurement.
{"formula": "Tl2O3", "space_group": "Ia-3", "property": "plasma frequency and Fermi velocity", "method": {"name": "r²SCAN", "program": "Our DFT code and BoltzTraP2 26.3.1", "known_error": "In our tests on 28 metals, its plasma frequencies missed the measured ones by 13% in the median and were mostly too high, most of all in the magnets Fe and FeSn, at 1.7 and 2.6 times the measured."}, "notes": ["BoltzTraP2 interpolated the bands from 1087 irreducible k-points. The sums over the Fermi surface are at 300 K, without spin–orbit coupling. The plasma frequency is Drude's, unscreened. All electrons are taken to have one mean free path λ, which isn't calculated. Correlations that make electrons heavier are left out."], "caution": "Some of these results are doubtful; see the notes after them.", "values": {"plasma_frequency_eV": 0.69, "rms_fermi_velocity_1e5_m_per_s": 2.42, "resistivity_times_mean_free_path_1e-16_ohm_m2": 468}, "structure": {"cell": {"a": 10.604}, "sites": [["Tl", "8a", 0, 0, 0], ["Tl", "24d", 0.2831, 0, 0.25], ["O", "48e", 0.0958, 0.1387, 0.6329]], "relaxed_in": "r²SCAN", "starting_structure": "a measured one from the Crystallography Open Database"}, "ground_state": {"method": "r²SCAN", "program": "our DFT code", "energy_above_hull_meV_per_atom": 0, "magnetic_order": "none"}, "notes_on_the_results": {"notes": ["On their own k-mesh, these sums have 0.047 states per eV and atom at the Fermi level.", "In this method it has few carriers, whose number rests on a slight overlap of the bands, so these figures are only rough.", "The remaining notes are on the crystal's structure and ground state.", "Only estimates put some other structures of this formula higher, so one may still be lower. They rest partly on a stored DFT result in ABINIT's r²SCAN, shifted by a fit to the scale of our DFT code's r²SCAN, and partly on a structure that a learned potential relaxed, and DFT didn't.", "The ground state's bands, in r²SCAN, touch or overlap only slightly, and that functional can close a real gap.", "Spin–orbit coupling takes the ground state's density of states at the Fermi level from 0.05 to 0.00 per eV per atom."]}, "run_times": {"this_property": ["Our DFT code, r²SCAN single point with band energies, 12 runs (40 atoms, 5×5×5 k-mesh): from 13 s (bands at 11 k-points) to 2.0 min (bands at 543 k-points) on 16 vCPUs (AMD EPYC), summing to 14 min.", "BoltzTraP2, band interpolation and Boltzmann transport, 6 runs (40 atoms): from 5 s (14 bands, 11 irreducible k-points) to 22 s (16 bands, 1,087 irreducible k-points) on 4 vCPUs (AMD EPYC), summing to 58 s.", "Together these used 3.9 vCPU-hours."]}}